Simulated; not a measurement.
{"formula": "Ca2ScTaO6", "space_group": "P2_1/m", "property": "elastic stiffness", "method": {"name": "r²SCAN, from the stresses under strains of about 1% with the atoms relaxed, at 0 K", "program": "dft", "known_error": "In our tests of r²SCAN on semiconductors and insulators without moments, the bulk modulus was typically 6% from the measured one (167 crystals), and the shear modulus 4%, mostly too high (57)."}, "notes": ["The constants are the independent ones, in Voigt's notation, with x along a and y in the plane of a and b.", "The first three moduli are a polycrystal's, as Hill's means of Reuss's and Voigt's bounds, and they give the sound speeds and the Debye temperature. The hydrostatic bulk modulus is a single crystal's, in the limit of zero pressure. The minimum conductivity is Cahill's estimate of what vibrations alone would carry in the same solid fully disordered, at high temperature, and isn't the crystal's.", "An elastically stable crystal can still have unstable vibrations.", "The values leave out spin–orbit coupling.", "The remaining notes are on the crystal's structure and ground state.", "In a wide-gap oxide of Ti, V, Nb, Ta, Mo or W, the gap in r²SCAN is typically 0 to 15% below the measured edge of absorption, by our tests."], "caution": "The crystal's structure or ground state is in some doubt; see the notes after the results.", "values": {"bulk_modulus_GPa": 166, "shear_modulus_GPa": 96.7, "young_modulus_GPa": 243, "poisson_ratio": 0.26, "elastically_stable": true, "elastic_constants_GPa": {"C11": 269, "C12": 90.3, "C13": 117, "C22": 322, "C23": 95.8, "C33": 297, "C44": 104, "C55": 96.0, "C66": 91.5, "C15": 5.1, "C25": -2.7, "C35": 1.2, "C46": 1.8}, "density_g_per_cm3": 5.46, "hydrostatic_bulk_modulus_GPa": 166, "bulk_modulus_bounds_GPa": [166, 166], "shear_modulus_bounds_GPa": [96.1, 97.4], "universal_anisotropy_index": 0.07, "bulk_over_shear_modulus": 1.72, "young_moduli_along_x_y_z_GPa": [213, 279, 235], "linear_compressibilities_along_x_y_z_per_TPa": [2.26, 1.92, 1.85], "longitudinal_sound_speed_km_per_s": 7.35, "transverse_sound_speed_km_per_s": 4.21, "mean_sound_speed_km_per_s": 4.67, "debye_temperature_K": 604, "minimum_lattice_thermal_conductivity_W_per_m_K": 1.7}, "structure": {"cell": {"a": 5.5, "b": 7.823, "c": 5.678, "beta": 90.21}, "sites": [["Ca", "2e", 0.0137, 0.25, 0.4396], ["Ca", "2e", 0.4945, 0.25, 0.9561], ["Sc", "2a", 0, 0, 0], ["Ta", "2d", 0.5, 0, 0.5], ["O", "2e", 0.5955, 0.25, 0.5306], ["O", "2e", 0.9008, 0.25, 0.0382], ["O", "4f", 0.2103, 0.0503, 0.6904], ["O", "4f", 0.3115, 0.0505, 0.2121]], "relaxed_in": "r²SCAN", "starting_structure": "a calculated one from the Open Quantum Materials Database"}, "ground_state": {"method": "r²SCAN", "program": "dft", "energy_above_hull_meV_per_atom": 23, "magnetic_order": "none"}, "notes_on_the_results": {"notes": ["The remaining notes are on the crystal's structure and ground state.", "The crystal lies 23 meV per atom above another structure of this formula, one from the Materials Project in space group P2_1/c."]}, "run_times": {"this_property": ["r²SCAN relaxation in a fixed cell for the elastic constants, 9 runs (20 atoms, 72 k-points): from 7 s to 33 s (both of those: 4 steps) on 16 vCPUs, summing to 2.7 min."]}}